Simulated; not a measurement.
{"material": "rutile TiO₂ with 1 Y for Ti and 1 Sb for Ti in 16 formula units, in the lowest arrangement found, stress-free", "wanted": "its energy against competing phases", "series": ["rutile TiO₂ with 1 M for Ti and 1 Sb for Ti in 16 formula units, in the lowest arrangement found, stress-free: M changes", "rutile TiO₂ with 1 Y for Ti in 16 formula units, made neutral, in the lowest arrangement found, stress-free: what makes it neutral changes", "rutile TiO₂ with 1 Y for Ti and 1 M for Ti in 16 formula units, in the lowest arrangement found, stress-free: M changes", "rutile TiO₂ with n times 1 Y for Ti and 1 Sb for Ti, in the lowest arrangement found, stress-free: the share changes"], "method": "Plane-wave PAW DFT in VASP 6.6.1 (a patched build, r10), at 0 K and without spin, in a neutral periodic cell, Ti₁₄YSbO₃₂. It has a cutoff of 600 eV, mostly the GW potentials, a correction for Pulay stress, and 8 k-points, moved a quarter of a step off Γ. The learned potential PET-MAD relaxed all 6 distinct arrangements of the added and missing atoms. It then searched for distortions from 190 shaken starts, and PBEsol relaxed its lowest 6 minima and went on from the lowest. The arrangements had two searches, of which the second and longer favoured symmetric ones, and replaced the first only if PBEsol put it 3 meV per formula unit lower. Each functional relaxed the atoms and the lattice itself, and went on downhill wherever a vibration at Γ was unstable, alone or with a strain, whose stiffness was taken from the learned potential. So only distortions with this cell's period were tried. Each other phase has its own search and relaxations, in a cell and on a k-mesh of its own. The α-PbO₂-type cell had no test of its vibrations in DFT. HSE06's energies are for the r²SCAN+rVV10 structures, as PBEsol's on a fine k-mesh plus the hybrid's change from it on a coarse one.", "definitions": "A formula unit is that of the undoped host, TiO₂, with its share of any added or missing atoms. Energies have no zero-point or thermal part, and no surfaces. A cell's framework is the bonds of the cations on Ti's sites, up to 1.3 times each one's mean length. The cell counts as its phase while it keeps most of the ideal framework's bonds, gains few others, and keeps roughly its shape, so it may be tilted, distorted, or rebuilt around a dopant. Coordinations are Hoppe's effective ones.", "known_errors": ["Against measurements, where the first method is judged by marks that were set beforehand.", "The enthalpy from undoped rutile to anatase, brookite and α-PbO₂-type TiO₂, in r²SCAN+rVV10, PBEsol, the LDA and HSE06: 3 changes are off by 169%, 287%, 240% and 305% of their mean size (mark 50%); the sign is right in 0, 0, 0 and 0 of 3 (mark 100%). That misses.", "Every method here puts undoped anatase, brookite and α-PbO₂-type TiO₂ below rutile, though all three are measured to lie above it.", "In four cases, finer k-meshes moved these energies by up to 1.5 meV per formula unit (6% of that difference), and HSE06's by up to 4 meV (1% of that one).", "A doped cell is one arrangement, and not an average over them. So the arrangement, and the cell's shape, can decide the sign of a change, and of a trend with the share.", "The learned potential slightly favours polar forms. Of the first 135 cells that were searched again from another seed, two ended lower, by 1 and 4 meV per formula unit. "], "the anatase phase's energy over the rutile one's, in meV per formula unit": {"r²SCAN+rVV10": 25.1, "PBEsol": -39.0, "LDA": -8.2, "HSE06": -67.0, "methods_agree_on_the_sign": "no"}, "the α-PbO₂-type phase's energy over the rutile one's, in meV per formula unit": {"r²SCAN+rVV10": -47.6, "PBEsol": -42.0, "LDA": -50.0, "HSE06": -28.8, "methods_agree_on_the_sign": "yes"}, "changes": {"from": "rutile TiO₂, stress-free", "the anatase phase's energy over the rutile one's, in meV per formula unit": {"r²SCAN+rVV10": 29.4, "PBEsol": 23.8, "LDA": 26.4, "HSE06": 24.3, "methods_agree_on_the_sign": "yes"}, "the α-PbO₂-type phase's energy over the rutile one's, in meV per formula unit": {"r²SCAN+rVV10": -21.0, "PBEsol": -19.6, "LDA": -21.5, "HSE06": -22.6, "methods_agree_on_the_sign": "yes"}}, "each_phase_in_r²SCAN+rVV10": {"rutile": {"space_group": "Cm", "a_b_c_A": [4.62, 4.62, 3.001], "volume_per_formula_unit_A3": 32.03, "mean_bond_A_and_coordination": {"Ti": [1.955, 5.8], "Y": [2.187, 6.0], "Sb": [1.98, 6.0]}, "framework's_bonds": {"ideal": 96, "lost": 0, "new": 0}, "largest_shift_from_an_ideal_site_A": 0.32, "HSE06_gap_eV": 3.41}, "anatase": {"space_group": "C2", "a_b_c_A": [3.809, 3.809, 9.722], "volume_per_formula_unit_A3": 35.26, "mean_bond_A_and_coordination": {"Ti": [1.947, 5.8], "Sb": [1.98, 6.0], "Y": [2.161, 5.8]}, "framework's_bonds": {"ideal": 96, "lost": 0, "new": 0}, "largest_shift_from_an_ideal_site_A": 0.25, "HSE06_gap_eV": 3.73}, "α-PbO₂-type": {"space_group": "P1", "a_b_c_A": [4.594, 5.53, 4.943], "volume_per_formula_unit_A3": 31.39, "mean_bond_A_and_coordination": {"Ti": [1.939, 5.4], "Sb": [1.994, 6.0], "Y": [2.199, 5.8]}, "framework's_bonds": {"ideal": 96, "lost": 0, "new": 0}, "largest_shift_from_an_ideal_site_A": 0.33, "HSE06_gap_eV": 4.08}}, "run_times": ["a search with the learned potential PET-MAD, 3 runs (48 atoms): 162 to 315 s each on 16 vCPUs (AMD EPYC, Intel Xeon).", "a search with the learned potential PET-MAD, 3 runs (48 atoms): 248 to 416 s each on 32 vCPUs (AMD EPYC, Intel Xeon).", "PBEsol relaxation in VASP, 21 runs (48 atoms): 100 to 1,387 s each on 32 vCPUs (AMD EPYC, Intel Xeon).", "PBEsol forces on displaced atoms in VASP, 20 runs (48 atoms): 1,105 to 2,794 s each on 32 vCPUs (AMD EPYC, Intel Xeon).", "r²SCAN+rVV10 relaxation in VASP, 5 runs (48 atoms): 465 to 1,433 s each on 32 vCPUs (AMD EPYC, Intel Xeon).", "PBEsol permittivity and Born charges by perturbation theory in VASP, 3 runs (48 atoms): 2,577 to 3,764 s each on 32 vCPUs (AMD EPYC, Intel Xeon).", "r²SCAN+rVV10 forces on displaced atoms in VASP, 14 runs (48 atoms): 934 to 2,629 s each on 32 vCPUs (AMD EPYC, Intel Xeon).", "r²SCAN+rVV10 relaxation under constant forces in VASP, 8 runs (48 atoms): 2,230 to 3,841 s each on 32 vCPUs (AMD EPYC, Intel Xeon).", "r²SCAN+rVV10 levels on a fine mesh in VASP (48 atoms): 1,424 s on 32 vCPUs (AMD EPYC).", "PBEsol relaxation under constant forces in VASP, 5 runs (48 atoms): 554 to 1,216 s each on 32 vCPUs (AMD EPYC).", "PBEsol levels on a fine mesh in VASP, 4 runs (48 atoms): 630 to 1,050 s each on 32 vCPUs (AMD EPYC, Intel Xeon).", "LDA relaxation in VASP, 4 runs (48 atoms): 148 to 1,263 s each on 32 vCPUs (AMD EPYC, Intel Xeon).", "LDA forces on displaced atoms in VASP, 7 runs (48 atoms): 403 to 2,360 s each on 32 vCPUs (AMD EPYC).", "LDA permittivity and Born charges by perturbation theory in VASP (48 atoms): 3,505 s on 32 vCPUs (AMD EPYC).", "LDA relaxation under constant forces in VASP, 3 runs (48 atoms): 741 to 1,211 s each on 32 vCPUs (AMD EPYC, Intel Xeon).", "LDA levels on a fine mesh in VASP (48 atoms): 895 s on 32 vCPUs (AMD EPYC).", "HSE06 single point in VASP, 3 runs (48 atoms): 1,355 to 2,456 s each on 32 vCPUs (AMD EPYC).", "dielectric-dependent hybrid single point in VASP (48 atoms): 2,367 s on 32 vCPUs (AMD EPYC)."]}